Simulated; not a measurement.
{"formula": "SrNb8O14", "space_group": "Pbam", "property": "vacancy", "of": {"defect": "O vacancy", "site": ["O", "4h", 0.233, 0.6802, 0.5], "charge": 0}, "method": {"name": "r²SCAN supercell, relaxed in a fixed cell", "program": "dft", "known_error": "In 25 pure metals the vacancy's energy was 0.3 eV from the measured one on average and up to 1.1 eV off, and O's in twelve oxides 0.8 eV and up to 1.9; no alloy or metallic compound was checked, and of magnetic compounds only two oxides, whose O vacancies were 0.3 and 0.9 eV too high."}, "notes": ["It is in a supercell of 92 atoms that repeats every 11.0 Å.", "In the compound the chemical potential of O is at most its element's, and wherever it is lower, the vacancy costs less by as much.", "This functional tends to spread electrons that may really be localised, with a distortion and a deep level, and no starting structure was made to localise a single one.", "Only the neutral defect was calculated, though in a crystal with a gap a charged one may cost less.", "An element's sites are numbered in the order in which the structure lists them."], "caution": "The crystal's structure or ground state is in some doubt; see the notes after the results.", "values": {"formation_energy_with_its_atom_put_in_its_element_eV": 5.12, "the_same_with_no_atom_moved_eV": 5.41, "element_as": "O₂ molecules", "change_of_net_moment_muB": 0.0}, "structure": {"cell": {"a": 9.255, "b": 10.281, "c": 5.949}, "sites": [["Sr", "2a", 0, 0, 0], ["Nb", "4g", 0.1195, 0.335, 0], ["Nb", "4h", 0.117, 0.8371, 0.5], ["Nb", "8i", 0.1253, 0.5767, 0.2313], ["O", "2b", 0, 0, 0.5], ["O", "2d", 0, 0.5, 0.5], ["O", "4g", 0.2365, 0.1514, 0], ["O", "4h", 0.233, 0.6802, 0.5], ["O", "8i", 0.0057, 0.7537, 0.2466], ["O", "8i", 0.2393, 0.9136, 0.2468]], "relaxed_in": "r²SCAN", "starting_structure": "a measured one from the Crystallography Open Database"}, "ground_state": {"method": "r²SCAN", "program": "dft", "energy_above_hull_meV_per_atom": 0, "magnetic_order": "none"}, "notes_on_the_results": {"notes": ["Of the sites that DFT relaxed, the cheapest is O4.", "Relaxing moves the nearest atoms: 3 Nb by between 0.05 Å inwards and 0.10 Å outwards.", "The crystal's gap in r²SCAN is 0.41 eV, and the vacancy leaves 2.0 electrons in the conduction band or near it. In so small a cell, the vacancy's energy can lie 0.5 eV from a lone one's.", "A learned potential (PET-OMat) gave DFT its first guess, and found no other low minimum by pushing the atoms around this vacancy. Further sites were relaxed only with that potential, which puts O1, O3, O5 and 2 more higher, though it can misrank them.", "The remaining notes are on the crystal's structure and ground state.", "In r²SCAN, a gap as narrow as this crystal's is often half the real one, or less."]}, "run_times": {"this_property": ["The learned potential PET-OMat, relaxations of a supercell with a vacancy (91 atoms, 6 defect positions): 43 s on 16 vCPUs (Intel Xeon).", "r²SCAN relaxation in a fixed cell, 2 runs (2×2×2 k-mesh): 35 s (92 atoms, 6 steps) and 42 s (91 atoms, 7 steps) on 16 vCPUs (AMD EPYC).", "r²SCAN single point, 4 runs (91 atoms): from 23 s (2×2×2 k-mesh) to 1.8 min (2×2×2 k-mesh, spin-polarised) on 16 vCPUs, summing to 4.9 min.", "r²SCAN single point (46 atoms, 16 k-points): 16 s on 4 vCPUs (Intel Xeon 6975P-C).", "Together these used 1.9 vCPU-hours.", "Its runs, timed or not, include those on the perfect crystal, but not any shared ones behind its element's energy."]}}